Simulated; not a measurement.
{"formula": "BaRu4Sn6", "space_group": "I-42m", "property": "electric field gradients and quadrupole couplings", "method": {"name": "r²SCAN", "program": "dft", "known_error": "In our tests on 74 crystals, 83 quadrupole couplings of various elements lay typically 10% from the measured ones, and within 25% four times in five, though small ones can be far off."}, "notes": ["The gradients are for atoms at rest. Vzz is the tensor's principal value of largest size. A coupling is the size of eQVzz/h, for the isotope's tabulated quadrupole moment Q (Stone, IAEA, INDC(NDS)-0833, 2021). A site's number counts its element's sites in the structure's order.", "Spin–orbit coupling is left out, which can move the gradients at and beside Sn. In our tests it moved some heavy elements' by next to nothing, and Bi's in Bi₂Se₃ by over half."], "caution": "Some of these results are doubtful; see the notes after them.", "values": {"sites": {"Ba": {"Vzz_1e21_V_per_m2": 13.3, "asymmetry": 0.0, "Vzz_axis": "along c", "isotope": "137Ba", "quadrupole_coupling_size_MHz": 75.9, "highest_NQR_line_MHz": 38.0}, "Ru": {"Vzz_1e21_V_per_m2": 4.69, "asymmetry": 0.58, "isotope": "101Ru", "quadrupole_coupling_size_MHz": 52.2, "highest_NQR_line_MHz": 14.8}, "Sn1": {"Vzz_1e21_V_per_m2": 18.3, "asymmetry": 0.6}, "Sn2": {"Vzz_1e21_V_per_m2": -28.2, "asymmetry": 0.18}}}, "structure": {"cell": {"a": 7.02, "c": 9.812}, "sites": [["Ba", "2a", 0, 0, 0], ["Ru", "8i", 0.1594, 0.1594, 0.4152], ["Sn", "4c", 0, 0.5, 0], ["Sn", "8i", 0.1849, 0.1849, 0.7031]], "relaxed_in": "r²SCAN", "starting_structure": "a calculated one, made by putting other elements into a structure from the Materials Project or the Crystallography Open Database and relaxing it with the learned potential PET-OMat"}, "ground_state": {"method": "r²SCAN", "program": "dft", "energy_above_hull_meV_per_atom": 38, "magnetic_order": "none"}, "notes_on_the_results": {"notes": ["At Ru, Sn1 and Sn2, a coarser mesh of k-points may change the gradient by up to a quarter, or by 0.04 × 10²¹ V/m² where it is small."]}, "run_times": {"this_property": ["r²SCAN single point with electric field gradients (11 atoms, 9×9×9 k-mesh): 16 s on 16 vCPUs (AMD EPYC).", "r²SCAN single point with electric field gradients (11 atoms, 7×7×7 k-mesh): 26 s on 4 vCPUs (AMD EPYC).", "Together these used 6.0 vCPU-minutes."]}}